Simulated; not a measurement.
{"material": "A free film of polar orthorhombic (Pca2₁) ZrO2 with (001) faces, 2 layers of cations thick, at its crystal's own lattice, bare", "series": ["A free film of polar orthorhombic (Pca2₁) ZrO2 with (001) faces, at its crystal's own lattice, bare. What changes is the thickness.", "A free film of a compound in the phase polar orthorhombic (Pca2₁) with (001) faces, 2 layers of cations thick, at its crystal's own lattice, bare. What changes is the compound.", "A free film of ZrO2 with faces that come from the fluorite cube's {100}, 2 layers of cations thick, at its crystal's own lattice, bare. What changes is the phase and its face.", "A free film of polar orthorhombic (Pca2₁) ZrO2 with (001) faces, 2 layers of cations thick, bare. What changes is the strain.", "A free film of polar orthorhombic (Pca2₁) ZrO2 with (001) faces, 2 layers of cations thick, at its crystal's own lattice. What changes is what cancels the polarisation's bound charge.", "A free film of polar orthorhombic (Pca2₁) ZrO2 with (001) faces, 2 layers of cations thick, at its crystal's own lattice, with both faces ended alike. What changes is the ending."], "method": "Plane-wave PAW DFT in VASP 6.6.1, with static nuclei and a 600 eV cutoff, on a neutral periodic film of Zr4O8 with 14 Å of vacuum and a dipole correction. It was cut from the crystal's r²SCAN+rVV10 structure (indexed on a cell of 5.273, 5.062 and 5.085 Å at 90.0°, 90.0° and 90.0°), with a face of 5.062 × 5.273 Å at 90.0°. Energies are on a 2×2 k-mesh that is shifted off Γ. Levels are on a 2×2 one with Γ, which can miss a band's edge, and so are HSE06's energies, as differences from r²SCAN+rVV10's. One-shot HSE06 is HSE06's energy and levels on r²SCAN+rVV10's orbitals, without self-consistency. There is no vibrational energy, substrate or electrode. The learned potential PET-MAD, with an electrostatic term of ours, relaxed 308 arrangements of a face on 1 cut between the layers of cations, with the inside held, and then 18 whole films. It also relaxed 2 starts made from the forms that like films take at another thickness or strain, in a smaller cell or in a like compound. With steps from PET-MAD, r²SCAN+rVV10 relaxed 4 structures, and this is the lowest. The others ended +1.06, +1.07 and +1.07 eV from it. One that only DFT keeps may have little or no barrier against leaving its phase. No larger cell was searched, and no other phase unless this film or a like one fell into it. Every atom was free, with no symmetry. The other functionals' values are single points on that structure and on its crystal's. By our own marks, a film keeps its phase if at most a twentieth of its middle layers' bonds break, as few are new, and as vectors they lie within 0.35 Å of the crystal's on average. A bond that moves by over 1.2 Å counts as broken.", "known_errors": ["r²SCAN+rVV10's bare surface energies, as means over Wulff shapes, against 17 measured on oxides, nearly all by calorimetry on powders: 28% off on average (our mark is 25%), and 7 are too large in size; the changes between them are 79% off (mark 50%), and 37 of 49 go the right way. This missed our marks. The measurements disagree too: monoclinic ZrO2 has 3.45 J/m² by its heat of solution (Radha et al., 2009), and 1.93 by that of adsorbing water (Drazin and Castro, 2015).", "r²SCAN+rVV10's shifts of the outer atoms, against 18 from diffraction on TiO2, Al2O3, MgO and ZnO: 64% off on average (our mark is 40%), and 12 are too large in size; 16 of 18 have the right sign. This missed our marks.", "The crystals' ionisation energies in HSE06, one-shot or self-consistent, against 9 from photoemission on oxides and GaN: 7% off on average (our mark is 10%), and 3 are too large in size; the changes between them are 71% off (mark 50%), and 24 of 27 go the right way. This missed our marks.", "A search with twice the effort, from another seed, found a lower form, by over 0.02 J/m², in 0 of 40 bare films that keep their phase. The largest gain was 0.00 J/m², or 0% of their mean surface energy.", "The records give the forms so found, but a film with no such start may have missed as much.", "In PBEsol, Quantum ESPRESSO's energies for each area differ from VASP's by 1.1% on average, in 82 of our bare films.", "On average over the 319 of our bare ZrO2 films that had both, one-shot HSE06 differs from self-consistent HSE06 by 0.2% in the energy for each area, +0.05 eV (+0.6%) in the ionisation energy and +0.12 eV (+2.4%) in the gap."], "doubts": ["Some of these results are doubtful; see the notes after them."], "thickness_at_the_crystal's_density_nm": 0.51, "r²SCAN+rVV10_phase": "Of the 14 bonds that its middle has as cut, it has broken 5, and it has made 1 new. As vectors they lie 0.89 Å from the crystal's. The coordination there is 4.7. So it has left its phase, as it was cut.", "energies": {"about": "The film's energy over that of its crystal, for the area of its two faces, so it's their mean.", "excess_energy_J_per_m2": {"r²SCAN+rVV10": 1.559, "r²SCAN": 1.319, "PBEsol": 1.266, "LDA": 1.55, "one-shot HSE06": 1.165, "HSE06": 1.166, "spread_as_percent_of_the_main_value": 25}, "the_compound's_usual_phase": "monoclinic (P2₁/c)", "the_film's_energy_over_that_phase's_crystal_meV_per_cation": {"r²SCAN+rVV10": 1333.7, "r²SCAN": 1148.5, "PBEsol": 1106.5, "LDA": 1330.9, "one-shot HSE06": 1033.1, "HSE06": 1034.3}, "its_own_crystal's_part_of_that_meV_per_cation": {"r²SCAN+rVV10": 34.8, "r²SCAN": 50.0, "PBEsol": 52.3, "LDA": 40.1, "one-shot HSE06": 62.4, "HSE06": 62.7}}, "r²SCAN+rVV10_stress": {"about": "The film's stress beyond its crystal's, as the mean of its two faces. It's positive where a face would shrink, and x is along the cell's first axis.", "excess_stress_N_per_m": {"xx": 0.77, "yy": 1.6, "xy": -4.68}}, "r²SCAN+rVV10_polarisation": {"the_crystal's_bound_charge_by_formal_charges": "0.91 e on each face of the cell (55 μC/cm²), positive on the bottom"}, "levels_eV": {"the_top's_vacuum_over_the_bottom's": {"r²SCAN+rVV10": 0.0, "r²SCAN": 0.0, "PBEsol": 0.0, "LDA": 0.0, "HSE06": 0.0}, "about_the_edges": "Against the vacuum beside each face. The film's own edges are its last filled and first empty levels, wherever in the film they lie.", "the_film's_own_edges": {"r²SCAN+rVV10": {"top": {"ionisation_energy": 7.47, "electron_affinity": 3.06}, "bottom": {"ionisation_energy": 7.47, "electron_affinity": 3.06}, "gap": 4.41}, "one-shot HSE06": {"top": {"ionisation_energy": 8.24, "electron_affinity": 2.62}, "bottom": {"ionisation_energy": 8.24, "electron_affinity": 2.62}, "gap": 5.62}, "HSE06": {"top": {"ionisation_energy": 8.19, "electron_affinity": 2.69}, "bottom": {"ionisation_energy": 8.19, "electron_affinity": 2.69}, "gap": 5.51}}}, "r²SCAN+rVV10_structure": {"about": "Coordinations are Hoppe's effective ones, with their weighted bond lengths. An anion's charge is Bader's, with its hydrogens'. A face's anions are those down to 1.2 Å under its outer layer of cations.", "space_group_within_0.05_A": "P-1", "its_cut_leaves_two_like_faces": false, "the_crystal": {"coordination": 6.8, "bond_A": 2.148, "bader_charge_e": 2.68, "anions": ["4 O on 3 cations at 2.12 Å, -1.33 e", "4 O on 4 cations at 2.19 Å, -1.35 e"]}, "layers_of_cations_from_the_top": {"coordination": [4.7, 4.7], "bond_A": [2.039, 2.039], "bader_charge_e": [2.6, 2.6]}, "spacings_between_them_A": [2.761], "their_changes_from_the_crystal's_percent": [8.6], "each_face's_anions_and_any_foreign_ones_inside": {"top": ["2 O on 2 cations at 2.02 Å, -1.28 e", "2 O on 3 cations at 2.09 Å, -1.32 e"], "bottom": ["2 O on 2 cations at 2.02 Å, -1.28 e", "2 O on 3 cations at 2.09 Å, -1.32 e"]}, "cell_A": [[5.062, 0.0, 0.0], [0.0, 5.273, 0.0], [0.0, 0.0, 18.5]], "fractional_positions": {"O": "0.4458 0.3133 0.6211; 0.9458 0.8133 0.6211; 0.9707 0.2846 0.5302; 0.4707 0.7846 0.5302; 0.5280 0.2145 0.4698; 0.0280 0.7145 0.4698; 0.5530 0.6857 0.3789; 0.0530 0.1857 0.3789", "Zr": "0.6864 0.0679 0.5746; 0.1864 0.5679 0.5746; 0.3124 0.9310 0.4254; 0.8124 0.4310 0.4254"}}, "notes_on_the_results": {"doubts": ["This film has left the phase that it was cut from, so its values are those of what it became, and its energy for each area isn't that phase's surface energy. "]}, "run_times": ["a crystal's r²SCAN+rVV10 relaxation in VASP, with steps from PET-MAD, 10 runs (12 to 24 atoms): 274 to 1,537 s each on 16 vCPUs (AMD EPYC, Intel Xeon).", "a search of the faces with the learned potential PET-MAD, 2 runs (12 atoms): 195 to 323 s each on 16 vCPUs (AMD EPYC, Intel Xeon).", "a film's r²SCAN+rVV10 relaxation in VASP, with steps from PET-MAD, 4 runs (12 atoms): 154 to 1,291 s each on 8 vCPUs (AMD EPYC, Intel Xeon).", "relaxations with the learned potential PET-MAD (12 atoms): 31 s on 8 vCPUs (AMD EPYC).", "a film's single points in VASP, in r²SCAN+rVV10, r²SCAN, PBEsol and the LDA, with Bader's charges by critic2 (12 atoms): 173 s on 8 vCPUs (Intel Xeon).", "a film's one-shot HSE06 single point in VASP, after one in r²SCAN+rVV10 (12 atoms): 114 s on 16 vCPUs (Intel Xeon).", "a film's HSE06 single point in VASP, after one in r²SCAN+rVV10 (12 atoms): 417 s on 16 vCPUs (AMD EPYC).", "a crystal's single points in VASP, in r²SCAN+rVV10, r²SCAN, PBEsol and the LDA, with Bader's charges by critic2 (12 atoms): 222 s on 8 vCPUs (AMD EPYC).", "a crystal's one-shot HSE06 single point in VASP, after one in r²SCAN+rVV10, 3 runs (12 atoms): 152 to 197 s each on 8 vCPUs (AMD EPYC).", "a crystal's HSE06 single point in VASP, after one in r²SCAN+rVV10 (12 atoms): 718 s on 16 vCPUs (AMD EPYC).", "a crystal's single points in VASP, in r²SCAN+rVV10, r²SCAN, PBEsol and the LDA, with Bader's charges by critic2, 2 runs (12 atoms): 179 to 240 s each on 16 vCPUs (AMD EPYC).", "a crystal's HSE06 single point in VASP, after one in r²SCAN+rVV10, 2 runs (12 atoms): 1,148 to 1,197 s each on 32 vCPUs (AMD EPYC).", "a crystal's r²SCAN+rVV10 relaxation in VASP, with steps from PET-MAD, 2 runs (12 atoms): 330 to 446 s each on 8 vCPUs (Intel Xeon)."]}